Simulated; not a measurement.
{"series": "Loss of Br from IrBrₙ as a radical, in the gas", "what_changes": "the number of ligands, n", "about": "These values are gathered from the members' own records, and the series may have further members that aren't given here. A pair of members is compared in the methods that have both. The methods disagree on it if two put it in opposite orders, each by more than any stated margin, and it's otherwise too close to tell if one is within that margin. Signs are counted likewise. A percentage is null where the mean size is within the margin. Agreement between methods doesn't show that they're right.", "quantities": [{"quantity": "the reaction's enthalpy at 298 K, in kJ/mol", "methods_and_checks": ["Single points, in Gaussian bases, on PBE0-D3(BJ) structures, with shared vibrational and spin–orbit terms. CCSD(T) is in a triple-zeta basis, with MP2's correction to quadruple zeta. A member may never have been made. The check that follows covers only the members that are marked as within it. On 30 measured transition metals' bond enthalpies (nearly all to F, Cl or methyl, and none of them to Zr or Hf), ωB97M-V is off by a mean of 18 kJ/mol (4.8%), and passes the marks that were set beforehand."], "members": [{"member": "IrBr4", "note": "The methods disagree on the spin of IrBr4: the quartet is lower in r²SCAN-D4. Every value is for the doublet. In ωB97M-V the singlet of IrBr3 is only 19 kJ/mol higher, which is too little to be sure of its spin. The DFT code warned of IrBr3 in CCSD(T) (reference not lowest), so that method's value is less sure.", "ωB97M-V": 161.8, "PBE0-D3(BJ)": 186.8, "r²SCAN-D4": 201.9, "ωB97M(2)": 188.4, "CCSD(T)": 174.4}, {"member": "IrBr3", "note": "In ωB97M-V the singlet of IrBr3 is only 19 kJ/mol higher, which is too little to be sure of its spin. IrBr2 has a degenerate ground state, whose spin–orbit lowering (about 44 kJ/mol to first order) is treated only roughly, and may be missed in part or wholly. Every method shares that error. The DFT code warned of IrBr3 in CCSD(T) (reference not lowest), so that method's value is less sure.", "ωB97M-V": 176.4, "PBE0-D3(BJ)": 208.5, "r²SCAN-D4": 223.5, "ωB97M(2)": 210.0, "CCSD(T)": 196.1}, {"member": "IrBr2", "note": "IrBr2 has a degenerate ground state, whose spin–orbit lowering (about 44 kJ/mol to first order) is treated only roughly, and may be missed in part or wholly. Every method shares that error. IrBr has a degenerate ground state, whose spin–orbit lowering (about 64 kJ/mol to first order) is treated only roughly, and may be missed in part or wholly. Every method shares that error.", "ωB97M-V": 324.8, "PBE0-D3(BJ)": 345.3, "r²SCAN-D4": 361.0, "ωB97M(2)": 341.2, "CCSD(T)": 336.6}, {"member": "IrBr", "note": "IrBr has a degenerate ground state, whose spin–orbit lowering (about 64 kJ/mol to first order) is treated only roughly, and may be missed in part or wholly. Every method shares that error. Ir has a degenerate ground state, whose spin–orbit lowering (about 64 kJ/mol to first order) is treated only roughly, and may be missed in part or wholly. Every method shares that error.", "ωB97M-V": 287.1, "PBE0-D3(BJ)": 296.6, "r²SCAN-D4": 310.7, "ωB97M(2)": 297.9, "CCSD(T)": 275.5}], "agreement": {"margin": 4.0, "all methods": {"on_each_member's_sign": {"agree": 4, "disagree": 0}, "on_each_pair's_order": {"agree": 6, "disagree": 0}}, "PBE0-D3(BJ) against ωB97M-V": {"on_each_member's_sign": {"agree": 4, "disagree": 0}, "on_each_pair's_order": {"agree": 6, "disagree": 0}, "mean_difference": 21.8, "mean_absolute_difference_as_percent_of_the_mean_size": 9.2, "mean_absolute_difference_in_changes_between_members_as_percent_of_their_mean_size": 12.1}, "r²SCAN-D4 against ωB97M-V": {"on_each_member's_sign": {"agree": 4, "disagree": 0}, "on_each_pair's_order": {"agree": 6, "disagree": 0}, "mean_difference": 36.7, "mean_absolute_difference_as_percent_of_the_mean_size": 15.5, "mean_absolute_difference_in_changes_between_members_as_percent_of_their_mean_size": 12.4}, "ωB97M(2) against ωB97M-V": {"on_each_member's_sign": {"agree": 4, "disagree": 0}, "on_each_pair's_order": {"agree": 6, "disagree": 0}, "mean_difference": 21.8, "mean_absolute_difference_as_percent_of_the_mean_size": 9.2, "mean_absolute_difference_in_changes_between_members_as_percent_of_their_mean_size": 13.1}, "CCSD(T) against ωB97M-V": {"on_each_member's_sign": {"agree": 4, "disagree": 0}, "on_each_pair's_order": {"agree": 6, "disagree": 0}, "mean_difference": 8.12, "mean_absolute_difference_as_percent_of_the_mean_size": 5.9, "mean_absolute_difference_in_changes_between_members_as_percent_of_their_mean_size": 15.8}}}, {"quantity": "the length of the bond that breaks, in Å", "methods_and_checks": ["Relaxed in PBE0-D3(BJ), in the DFT code. On 33 measured gas-phase bond lengths, PBE0-D3(BJ) is off by a mean of 0.009 Å (0.5%), and passes the marks that were set beforehand."], "members": [{"member": "IrBr4", "PBE0-D3(BJ)": 2.336}, {"member": "IrBr3", "PBE0-D3(BJ)": 2.311}, {"member": "IrBr2", "PBE0-D3(BJ)": 2.308}, {"member": "IrBr", "PBE0-D3(BJ)": 2.28}]}]}